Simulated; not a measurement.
{"formula": "Zr6FeZn2", "space_group": "P-62m", "property": "plasma frequency and Fermi velocity", "method": {"name": "r²SCAN", "program": "The DFT code and BoltzTraP2 26.3.1", "known_error": "In our tests on 28 metals, its plasma frequencies missed the measured ones by 13% in the median and were mostly too high, most of all in the magnets Fe and FeSn, at 1.7 and 2.6 times the measured."}, "notes": ["BoltzTraP2 interpolated the bands from 132 irreducible k-points. The sums over the Fermi surface are at 300 K, without spin–orbit coupling. The plasma frequency is Drude's, unscreened. All electrons are taken to have one mean free path λ, which isn't calculated. Correlations that make electrons heavier are left out.", "These are the figures of the magnetic order that is given, and can change much with that order.", "The remaining notes are on the crystal's structure and ground state.", "r²SCAN puts the magnetic metals Cr, Fe and Co too low in energy beside many of their compounds, so one that has been made can seem unstable, most of all where that element is among its competing phases.", "r²SCAN can give a metal moments that are too large, or that the real one lacks, and can choose the wrong order."], "caution": "The crystal's structure or ground state is in some doubt; see the notes after the results.", "values": {"plasma_frequency_eV": 2.98, "rms_fermi_velocity_1e5_m_per_s": 2.57, "resistivity_times_mean_free_path_1e-16_ohm_m2": 16.4, "lowest_plasma_frequency_eV": 2.25, "highest_plasma_frequency_eV": 4.06, "resistivity_times_mean_free_path_along_best_axis_1e-16_ohm_m2": 10.8, "resistivity_times_mean_free_path_along_worst_axis_1e-16_ohm_m2": 22.2, "spin_polarisation_of_current_percent": -18}, "structure": {"cell": {"a": 7.903, "c": 3.286}, "sites": [["Zr", "3f", 0.3974, 0, 0], ["Zr", "3g", 0.7497, 0, 0.5], ["Fe", "1a", 0, 0, 0], ["Zn", "2d", "1/3", "2/3", 0.5]], "relaxed_in": "r²SCAN", "starting_structure": "a calculated one from the Alexandria database"}, "ground_state": {"method": "r²SCAN", "program": "dft", "energy_above_hull_meV_per_atom": 52, "magnetic_order": "ferromagnetic", "kind_of_order_is_decided_in_this_method": false}, "notes_on_the_results": {"notes": ["The plasma frequency is 2.25 eV in the ab plane and 4.06 along c, with a root mean square of 2.98.", "The resistivity times λ is 22.2 × 10⁻¹⁶ Ω m² in the ab plane and 10.8 along c, with a harmonic mean of 16.4.", "The mean plasma frequency is 1.91 eV for the majority spin and 2.29 eV for the minority spin, which add in squares. In these sums the two spins have 0.36 and 0.66 states per eV and atom, with root-mean-square velocities of 2.76 and 2.46 × 10⁵ m/s. With one relaxation time, the current's spin polarisation is 18%, in favour of the minority spin.", "The remaining notes are on the crystal's structure and ground state.", "The magnetic order is undecided, since the lowest states are too close to rank with confidence."]}, "run_times": {"this_property": ["r²SCAN single point with band energies, 3 runs (9 atoms, 735 k-points, spin-polarised): from 31 s (bands at 56 k-points) to 44 s (bands at 320 k-points) on 16 vCPUs (AMD EPYC), summing to 1.9 min.", "BoltzTraP2, band interpolation and Boltzmann transport, 2 runs (9 atoms): 8 s (16 bands, 56 irreducible k-points) and 9 s (17 bands, 132 irreducible k-points) on 4 vCPUs (AMD EPYC).", "Together these used 31 vCPU-minutes."]}}